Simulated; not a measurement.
{"conductor": "Al2Sc (C15)", "space_group": "Fd-3m (227)", "shape": "a free-standing (110) film with both faces ending in Al", "atoms_in_the_bare_cut's_repeat": "Al10Sc4", "nominal_thickness_nm_at_r²SCAN's_lattice": 0.62, "series": ["The (110) films of Al2Sc (C15) with both faces ending in Al", "Conductors' bare films of about 0.7 nm in thickness"], "about": "The ballistic conductance counts the channels that are open along the current, with the atoms at rest. It's the most that this perfect periodic structure could pass, with ideal contacts, and isn't a resistivity: a real line conducts far less once it's longer than a mean free path, and roughness can scatter its surface's states most.", "method": "Plane-wave PAW DFT in VASP, in r²SCAN, PBEsol and RPBE, at 450 eV, with the datasets Al and Sc_sv, about 15 Å of vacuum and no dipole correction. The structure is r²SCAN's, and in PBEsol and RPBE it's scaled evenly to that method's own bulk volume, without being relaxed again. The self-consistent run, which gives the work function, has a Gaussian smearing of 0.06 eV, and k-points that span 60 Å or more. In its fixed potential we took the bands and their slopes at 486 k-points in r²SCAN, on a mesh that is 3 times as fine near the Fermi level. Our own script then continued each level linearly across its cell of that mesh, found the chemical potential at 300 K, and averaged the number of open channels over the electrons' energies. The bulk's values are calculated likewise, along the same direction. The nominal thickness is that of a layer that holds the conductor's atoms at the bulk's mean volume for an atom. The excess energy is at 0 K, over as much of the bulk crystal as its atoms make, with the rest as Al metal. That is a lower bound, as the conductor may form a richer compound before it can stand beside that element. 1 fΩ m² is 10⁻¹⁵ Ω m², and one quantum is 77.5 µS.", "structure_found_by": "It's a flat cut through the crystal. It keeps r²SCAN's bulk lattice along its plane, in the shortest repeat. PBEsol relaxed all its atoms, both as cut and from a shaken start with no symmetry. The shaken one ended no lower, to within 6 meV, so r²SCAN then relaxed the other. Longer repeats and other packings weren't searched, so it needn't be the lowest form, and a real film might reconstruct or break up. r²SCAN's relaxation has 0.1 eV of smearing, and k-points that span 40 Å or more. With those it also tried a start with parallel moments and one with mixed signs. The cell is 0.004 eV lower with moments, so it was relaxed again with them, and the other methods start from those. Each method's final run also started from larger moments, whose state is taken, with no further relaxation, if it's over 3 meV lower. Another magnetic order may be lower still.", "tests": "Our sums gave free electrons' exact conductance within 1% in one, two and three dimensions, but they can miscount at a node or a small gap, usually upwards, unless the mesh there is very fine. Several metals' bulk conductances are within about 1% of those that a second code, our DFT code, gave by another method, and CoSi's and CuAl2's within 3%. A finer mesh moved most tested bulks' by at most about 1%. In seven films, of Cu, Ru, Mo, NiAl, MoP, CoSi and NbAs, a cutoff of 600 eV, 5 Å more vacuum, denser k-points or a finer mesh for the bands moved r²SCAN's conductance by at most 1.1%, its excess energy by 0.4% and its work function by 0.03 eV (0.7%). ", "lab_check": "The conductance hasn't been checked against measurements. The work functions missed our check, on 24 clean faces of ten elements, in films of 1.5 nm or more, against Derry, Kern and Worth's recommended values (as arXiv:1902.07811 quotes them). On average r²SCAN's were 0.28 eV (5.9%) off, PBEsol's 0.20 eV (4.2%) and RPBE's 0.41 eV (8.7%), mostly too low, where our mark was 5%. Their changes between faces were 38 to 43% off, against a mark of 35%, though about 89% had the right sign.", "doubts": ["Some of these results are doubtful; see the notes after them."], "results": {"r²SCAN": {"ballistic_conductance_along": {"[1-10]": {"in_quanta_of_2e2_over_h_per_nm_of_width": 4.55, "per_area_of_the_cross_section_per_fOhm_m2": 0.565, "the_bulk's_per_fOhm_m2": 0.544, "over_the_bulk's": 1.04, "quanta_with_the_chemical_potential_shifted_by_eV": {"-0.2": 4.47, "-0.1": 4.69, "+0.1": 4.03, "+0.2": 3.42}, "percent_in_the_up_spin": 42, "conductivity_over_the_bulk's_if_all_states_had_one_lifetime": 0.972}, "[001]": {"in_quanta_of_2e2_over_h_per_nm_of_width": 5.09, "per_area_of_the_cross_section_per_fOhm_m2": 0.632, "the_bulk's_per_fOhm_m2": 0.534, "over_the_bulk's": 1.18, "quanta_with_the_chemical_potential_shifted_by_eV": {"-0.2": 4.76, "-0.1": 5.32, "+0.1": 4.77, "+0.2": 4.02}, "percent_in_the_up_spin": 41, "conductivity_over_the_bulk's_if_all_states_had_one_lifetime": 1.04}}, "density_of_states_at_the_chemical_potential_per_eV_and_atom_of_the_conductor": 0.649, "the_bulk's_density_of_states": 0.564, "work_function_eV": 4.58, "excess_energy_eV_per_atom": 0.507, "excess_energy_per_nominal_surface_J_m2": 1.41, "moments_in_the_atoms'_spheres_muB": {"least": 0.0, "most": 0.1, "sum": 0.4}}, "PBEsol": {"lengths_scaled_by": 0.9965, "ballistic_conductance_along": {"[1-10]": {"in_quanta_of_2e2_over_h_per_nm_of_width": 4.99, "per_area_of_the_cross_section_per_fOhm_m2": 0.622, "the_bulk's_per_fOhm_m2": 0.545, "over_the_bulk's": 1.14, "quanta_with_the_chemical_potential_shifted_by_eV": {"-0.2": 4.54, "-0.1": 5.15, "+0.1": 3.56, "+0.2": 3.44}, "conductivity_over_the_bulk's_if_all_states_had_one_lifetime": 1.08}, "[001]": {"in_quanta_of_2e2_over_h_per_nm_of_width": 5.64, "per_area_of_the_cross_section_per_fOhm_m2": 0.703, "the_bulk's_per_fOhm_m2": 0.533, "over_the_bulk's": 1.32, "quanta_with_the_chemical_potential_shifted_by_eV": {"-0.2": 4.42, "-0.1": 5.57, "+0.1": 3.58, "+0.2": 4.28}, "conductivity_over_the_bulk's_if_all_states_had_one_lifetime": 1.05}}, "density_of_states_at_the_chemical_potential_per_eV_and_atom_of_the_conductor": 0.842, "the_bulk's_density_of_states": 0.627, "work_function_eV": 4.52, "excess_energy_eV_per_atom": 0.521, "excess_energy_per_nominal_surface_J_m2": 1.46, "moments_in_the_atoms'_spheres_muB": "none"}, "RPBE": {"lengths_scaled_by": 1.0119, "ballistic_conductance_along": {"[1-10]": {"in_quanta_of_2e2_over_h_per_nm_of_width": 4.96, "per_area_of_the_cross_section_per_fOhm_m2": 0.609, "the_bulk's_per_fOhm_m2": 0.533, "over_the_bulk's": 1.14, "quanta_with_the_chemical_potential_shifted_by_eV": {"-0.2": 4.5, "-0.1": 5.16, "+0.1": 3.53, "+0.2": 3.35}, "conductivity_over_the_bulk's_if_all_states_had_one_lifetime": 1.1}, "[001]": {"in_quanta_of_2e2_over_h_per_nm_of_width": 5.68, "per_area_of_the_cross_section_per_fOhm_m2": 0.698, "the_bulk's_per_fOhm_m2": 0.523, "over_the_bulk's": 1.33, "quanta_with_the_chemical_potential_shifted_by_eV": {"-0.2": 4.45, "-0.1": 5.7, "+0.1": 3.62, "+0.2": 4.24}, "conductivity_over_the_bulk's_if_all_states_had_one_lifetime": 1.11}}, "density_of_states_at_the_chemical_potential_per_eV_and_atom_of_the_conductor": 0.825, "the_bulk's_density_of_states": 0.631, "work_function_eV": 4.42, "excess_energy_eV_per_atom": 0.438, "excess_energy_per_nominal_surface_J_m2": 1.19, "moments_in_the_atoms'_spheres_muB": "none"}}, "agreement_on_the_conductance_per_area": {"[1-10]": {"range_across_methods_as_percent_of_their_mean": 10, "it_is": "above the bulk's in every method"}, "[001]": {"range_across_methods_as_percent_of_their_mean": 10, "it_is": "above the bulk's in every method"}}, "inside_the_film": {"about": "In r²SCAN. The shares of the conductance along [1-10] weigh each state by its projections on the atoms' spheres, which favour d orbitals.", "layers": 5, "spacings_of_the_top_layers_in_the_bulk_and_here_A": [[1.336, 1.181], [1.336, 1.434], [1.336, 1.434]], "percent_of_the_conductance_by_layer_from_the_top": [["Al2", 6.2], ["Al2Sc2", 42.1], ["Al2", 3.4], ["Al2Sc2", 42.1], ["Al2", 6.2]]}, "structure_in_r²SCAN": {"repeat_A": [[5.3436, 0.0, 0.0], [0.0, 7.557, 0.0]], "currents'_directions": {"[1-10]": [1.0, 0.0, 0.0], "[001]": [0.0, 1.0, 0.0]}, "atoms_A": [["Al", 2.672, 8.757, 7.535], ["Al", 0.0, 4.467, 7.535], ["Al", 4.008, 6.612, 8.634], ["Al", 1.336, 6.612, 8.634], ["Sc", 0.0, 9.396, 8.797], ["Sc", 2.672, 11.386, 8.797], ["Al", 0.0, 4.723, 10.15], ["Al", 2.672, 8.502, 10.15], ["Al", 1.336, 10.391, 11.666], ["Al", 4.008, 10.391, 11.666], ["Sc", 2.672, 5.617, 11.503], ["Sc", 0.0, 7.607, 11.503], ["Al", 2.672, 8.246, 12.765], ["Al", 0.0, 4.979, 12.765]], "their_moments_muB": [0.0, 0.0, 0.0, 0.0, 0.1, 0.1, 0.0, 0.0, 0.0, 0.0, 0.1, 0.1, 0.0, 0.0]}, "notes_on_the_results": {"doubts": ["It has moments in r²SCAN, unlike the bulk in these runs. r²SCAN tends to overestimate a metal's moments, so they may be too large or spurious.", "The methods differ by over half on the largest moment, which is part of their spread."]}, "run_times": ["r²SCAN relaxation of a bulk crystal, in VASP, 4 runs (1 to 6 atoms): 12 to 64 s each on 16 vCPUs (AMD EPYC, Intel Xeon).", "r²SCAN bands of a bulk crystal, in VASP (6 atoms): 195 s on 32 vCPUs (AMD EPYC).", "PBEsol relaxation of a bulk crystal, in VASP, 4 runs (1 to 6 atoms): 6 to 39 s each on 16 vCPUs (AMD EPYC, Intel Xeon).", "PBEsol bands of a bulk crystal, in VASP (6 atoms): 81 s on 32 vCPUs (AMD EPYC).", "RPBE relaxation of a bulk crystal, in VASP, 4 runs (1 to 6 atoms): 6 to 61 s each on 16 vCPUs (AMD EPYC, Intel Xeon).", "RPBE bands of a bulk crystal, in VASP (6 atoms): 93 s on 32 vCPUs (AMD EPYC).", "PBEsol relaxation of a film, in VASP, 2 runs (14 atoms): 185 to 576 s each on 16 vCPUs (AMD EPYC).", "r²SCAN relaxation of a film, in VASP, 2 runs (14 atoms): 780 to 1,199 s each on 16 vCPUs (AMD EPYC).", "r²SCAN single point of a film, in VASP, 3 runs (14 atoms): 607 to 905 s each on 16 vCPUs (AMD EPYC, Intel Xeon).", "r²SCAN bands of a film, in VASP (14 atoms): 25,201 s on 16 vCPUs (AMD EPYC).", "r²SCAN single point of a bulk crystal, in VASP, 2 runs (1 to 6 atoms): 20 to 349 s each on 16 vCPUs (AMD EPYC).", "PBEsol bands of a film, in VASP (14 atoms): 9,355 s on 16 vCPUs (Intel Xeon).", "PBEsol single point of a film, in VASP (14 atoms): 857 s on 16 vCPUs (AMD EPYC).", "PBEsol single point of a bulk crystal, in VASP, 2 runs (1 to 6 atoms): 5 to 152 s each on 16 vCPUs (AMD EPYC).", "RPBE bands of a film, in VASP (14 atoms): 9,791 s on 16 vCPUs (Intel Xeon).", "RPBE single point of a film, in VASP (14 atoms): 393 s on 16 vCPUs (AMD EPYC).", "RPBE single point of a bulk crystal, in VASP, 2 runs (1 to 6 atoms): 37 to 101 s each on 16 vCPUs (AMD EPYC)."]}